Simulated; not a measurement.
{"formula": "C34H22N2S6", "space_group": "P-1", "property": "Bader charges", "method": {"name": "r²SCAN+rVV10, with Bader's analysis of the density", "program": "our DFT code", "known_error": "In our tests on over 100 crystals, our DFT code's and VASP's mean charges of an element differed by 0.01 e in the median, and by about 0.3 e at most, in perchlorates, where our DFT code's match a calculation with all the electrons."}, "notes": ["Sites are numbered by element in the order of the structure's list, and are given only where an element's atoms differ by 0.05 e or more.", "A Bader charge is not an oxidation state: in a salt it's usually smaller, and in an alloy it also counts how the atoms share the space.", "Our own script averages the atoms' charges, and gives any maximum of the density on a bond between two like atoms of a non-metal or metalloid to those atoms."], "caution": "The crystal's structure or ground state is in some doubt; see the notes after the results.", "values": {"mean_charges_e": {"C": 0.0, "H": 0.05, "N": -1.29, "S": 0.27}, "charges_of_unlike_sites_e": {"C1": 0.1, "C2": -0.01, "C3": -0.05, "C4": -0.12, "C5": -0.01, "C6": -0.02, "C7": -0.01, "C8": -0.01, "C9": -0.04, "C10": 0.33, "C11": -0.04, "C12": 0.0, "C13": -0.05, "C14": -0.01, "C15": -0.04, "C16": -0.03, "C17": -0.04, "H1": 0.03, "H2": 0.03, "H3": 0.04, "H4": 0.08, "H5": 0.01, "H6": 0.04, "H7": 0.07, "H8": 0.06, "H9": 0.05, "H10": 0.05, "H11": 0.06, "S1": 0.24, "S2": 0.39, "S3": 0.2}, "mean_basin_volumes_Å3": {"C": 9.9, "H": 6.9, "N": 10.4, "S": 26.6}}, "structure": {"cell": {"a": 7.054, "b": 9.353, "c": 11.448, "alpha": 67.94, "beta": 74.75, "gamma": 77.1}, "sites": [["C", "2i", 0.0393, 0.4874, 0.3314], ["C", "2i", 0.0393, 0.9938, 0.3736], ["C", "2i", 0.0517, 0.0811, 0.7847], ["C", "2i", 0.0635, 0.5178, 0.4412], ["C", "2i", 0.0784, 0.9877, 0.2474], ["C", "2i", 0.1143, 0.6509, 0.011], ["C", "2i", 0.1272, 0.0684, 0.5351], ["C", "2i", 0.167, 0.0614, 0.409], ["C", "2i", 0.2117, 0.1424, 0.6963], ["C", "2i", 0.2101, 0.5095, 0.1063], ["C", "2i", 0.2484, 0.0475, 0.1591], ["C", "2i", 0.2535, 0.1378, 0.5696], ["C", "2i", 0.3309, 0.5986, 0.2478], ["C", "2i", 0.3344, 0.1222, 0.3182], ["C", "2i", 0.3724, 0.1116, 0.1937], ["C", "2i", 0.4189, 0.1988, 0.4766], ["C", "2i", 0.4583, 0.1908, 0.3553], ["H", "2i", 0.0447, 0.3258, 0.9524], ["H", "2i", 0.0212, 0.086, 0.8813], ["H", "2i", 0.1354, 0.6297, 0.9206], ["H", "2i", 0.1411, 0.4066, 0.129], ["H", "2i", 0.1818, 0.754, 0.9912], ["H", "2i", 0.2803, 0.0407, 0.063], ["H", "2i", 0.3092, 0.1952, 0.7226], ["H", "2i", 0.368, 0.4839, 0.0695], ["H", "2i", 0.4121, 0.7645, 0.7143], ["H", "2i", 0.5017, 0.157, 0.1248], ["H", "2i", 0.5166, 0.2501, 0.5039], ["N", "2i", 0.1933, 0.5321, 0.2285], ["S", "2i", 0.1473, 0.5887, 0.6728], ["S", "2i", 0.2762, 0.6033, 0.4046], ["S", "2i", 0.4721, 0.3353, 0.8572]], "relaxed_in": "r²SCAN+rVV10", "starting_structure": "a measured one from the Crystallography Open Database"}, "ground_state": {"method": "r²SCAN+rVV10", "program": "our DFT code", "energy_above_hull_meV_per_atom": 147, "magnetic_order": "none"}, "notes_on_the_results": {"notes": ["The remaining notes are on the crystal's structure and ground state.", "Its volume ends 5% smaller than in the measured structure from which it began. The calculation leaves out thermal and zero-point expansion.", "In our tests on crystals of molecules, so narrow a gap in r²SCAN+rVV10 was typically 25 to 40% narrower than HSE06's, which may itself be too narrow."]}, "run_times": {"this_property": ["Our DFT code, r²SCAN+rVV10 single point with Bader charges (64 atoms, 60 k-points): 42 s on 16 vCPUs (Intel Xeon)."]}}